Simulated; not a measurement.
{"property": "XPS core-level shifts at a defect", "host": "rutile SnO₂", "formula": "SnO2", "space_group": "P4_2/mnm", "defect": "Os on a site of Sn", "symbol": "Os_Sn(+2)", "charge": 2, "series": ["Core-level shifts of the host's atoms around a guest on a site of Sn in rutile SnO₂"], "method": "Every value is calculated by DFT, and not measured, in the plane-wave PAW program VASP 6.6.1. The cell has 120 sites, on a lattice from r²SCAN in our DFT code, with one mean-value k-point, a cutoff of 410 eV and the PAW files O, Os_pv and Sn_d. The start is the lowest state of this charge in an earlier search of many sites, shapes and spins, in r²SCAN and HSE06. Its relaxation is in the meta-GGA r²SCAN, as a closed shell. That state's bonds, charges and core levels are used to choose at most three atoms, within 5.5 Å of the defect. On that structure, r²SCAN, the screened hybrid HSE06 and the GGA PBEsol give each one's binding energy as the difference of two total energies (ΔSCF), without and with a whole core hole. Its electron leaves the cell, the valence electrons relax, and the atoms and the other core electrons are held. The hole has no spin, and there is no spin–orbit coupling. Such an energy holds a constant of the PAW file, so only its shift is given, from a reference in the same supercell. Our own code aligns each cell with the perfect one by its far atoms' core levels, and takes out the potential of a charged defect's images, as Kumagai and Oba's point charges (Phys. Rev. B 89, 195205) in the crystal's calculated static permittivity. Bader charges are from critic2, with the smooth valence density summed in the whole density's basins, so they can differ from all-electron ones. The warm-ups start from neutral atoms' density, which in a charged cell draws a harmless warning from VASP's mixer (BRMIX).", "definitions": "A positive shift is to a higher binding energy. It's that between two peaks of one sample, with one Fermi level, in the limit of few defects. A defect that moves the Fermi level also moves all the peaks together, which isn't counted. A charged defect's own potential is counted, with no screening by free carriers or by a nearby defect of the other sign. The initial-state part is from the Kohn–Sham core level in the ground state, and the screening part is the rest, which is negative where the electrons screen the hole better than at the reference. The final state is the one that an SCF with a closed shell reached, and there are no satellites, widths or intensities. Few atoms lie beside a dilute defect, so a shift doesn't show that its peak could be seen. A small v is a vacancy.", "lab_check": "This method missed its lab check, whose mark was a mean miss of 25%. On 36 shifts of a host's atom with one or two known bonds changed, r²SCAN's mean miss was 0.63 eV, or 56% of the measured shifts' mean size (59% in HSE06 and 52% in PBEsol). Of the 34 that were measured at 0.3 eV or more, it gave 33 the right sign and 1 almost no shift, but it gave the smaller shift of Si–H in silicon the wrong sign. All are lines of O, C, Si, Ge or As, so no metal's line was checked, and none was measured at a lone defect in a bulk crystal. They are of the same bond at a surface, at an interface or in a film, where its strain, screening and charge differ. Our shift was too large in 13 of the 14 where our defect was charged (mostly O–H), and too small in 15 of the 22 where it was neutral. On 6 shifts between two forms of a guest, mostly in heavily doped or implanted samples, r²SCAN's mean miss was 2.55 eV (89%), with every sign right. Most of that miss is from two shifts in SiO₂ between forms of opposite charge, which it made about 2.5 times too large.", "known_error": "In our tests in r²SCAN, a cell about twice as large moved 35 shifts at 16 charged defects by a mean 0.02 eV (1.5% of their mean size) and at most 0.08, and 12 shifts at 6 neutral ones by a mean 0.04 eV (6%) and at most 0.15, at a deep defect in silicon. A cutoff of 600 eV with harder PAW files for the light elements moved 20 shifts by a mean 0.01 eV (0.7%). Like atoms' core levels in the perfect cells differ by up to 0.04 eV, and mostly by under 0.01, so a shift of under 0.1 eV means little. Searching 47 defects again, with three times the random moves, found a state that was over 0.1 eV lower at 5 of their 154 stable charges (3%), all in oxides.", "notes": ["Os's own line isn't given, as this defect is the reference for Os's other forms in this crystal."], "lines": [{"line": "O 1s", "atom": "O2", "which": "the O whose bonds the defect changes most, or one of several such, which is on or near a site of its own, 1.9 Å from the nearest part of the defect", "neighbours_in_r²SCAN": "1 Os at 1.87 Å and 2 Sn at 2.25 Å", "Bader_charge_in_r²SCAN_e": -1.05, "against": "the line of O in the perfect crystal", "note": "With the hole the lowest empty level lies only 0.20 eV in r²SCAN and 0.11 eV in PBEsol above the highest filled one, at this k-point, and the far atoms feel only part of the charge that they do of a hole in the perfect crystal (69% in PBEsol). So some charge may have fallen towards that hole, or another final state may lie close by, and this shift is less sure.", "shift_eV": {"r²SCAN": 1.29, "HSE06": 1.38, "PBEsol": 1.23}, "agreement_between_methods": "The three methods agree on the sign. They span 0.15 eV, or 12% of their mean size.", "parts_in_r²SCAN_eV": {"initial_state": 2.15, "screening": -0.86}, "alignment_and_images_included_in_r²SCAN_eV": 0.5, "reference_sites_in_r²SCAN": [{"neighbours": "3 Sn at 2.06 to 2.07 Å", "Bader_charge_e": -1.29}]}, {"line": "Sn 3d", "atom": "Sn17", "which": "of the Sn at and around the defect, the one with the largest initial-state shift, which is on or near a site of its own, 3.8 Å from the nearest part of the defect", "neighbours_in_r²SCAN": "6 O at 2.04 to 2.25 Å", "Bader_charge_in_r²SCAN_e": 2.57, "against": "the line of Sn in the perfect crystal", "shift_eV": {"r²SCAN": 0.75, "HSE06": 0.77, "PBEsol": 0.72}, "agreement_between_methods": "The three methods agree on the sign. They span 0.05 eV, or 7% of their mean size.", "parts_in_r²SCAN_eV": {"initial_state": 0.82, "screening": -0.07}, "alignment_and_images_included_in_r²SCAN_eV": 0.46, "reference_sites_in_r²SCAN": [{"neighbours": "6 O at 2.06 to 2.07 Å", "Bader_charge_e": 2.58}]}], "structure_in_r²SCAN": {"shape": "One Os lies on a 6-fold site of Sn, with 6 O at 1.87 to 1.97 Å.", "largest_force_eV_per_Å": 0.04, "triplet_above_the_closed_shell_at_this_structure_and_k_point_eV": 0.23, "nearest_and_most_shifted_atoms": {"columns": "atom, x, y and z (Å from the defect's middle), Bader charge (e), and initial-state shift (eV; O 1s and Sn 3d) from its own site in the perfect crystal, or for one of the defect's own atoms from its reference", "rows": ["Os1 0.000 0.000 0.000 +2.44 –", "O2 -1.320 -1.320 0.001 -1.05 +2.15", "O3 1.322 1.322 0.001 -1.05 +2.13", "O4 -0.883 0.882 -1.521 -1.09 +1.58", "O5 0.885 -0.880 -1.521 -1.09 +1.58", "O6 0.885 -0.880 1.522 -1.09 +1.58", "O7 -0.883 0.882 1.521 -1.09 +1.58", "Sn8 0.000 0.000 -3.224 +2.56 +0.68", "Sn9 0.000 0.001 3.224 +2.56 +0.68", "O10 1.457 -3.291 0.000 -1.27 +0.58", "O11 -1.457 3.293 0.000 -1.27 +0.58", "O12 -3.301 1.443 0.000 -1.27 +0.58", "O13 3.302 -1.442 0.000 -1.27 +0.58", "Sn14 2.403 -2.390 1.591 +2.57 +0.60", "Sn15 -2.402 2.392 1.590 +2.57 +0.60", "Sn16 2.403 -2.391 -1.590 +2.57 +0.60", "Sn17 -2.406 -2.410 -1.643 +2.57 +0.82", "O18 -3.260 -3.264 0.000 -1.27 +0.84", "O19 3.260 3.265 0.000 -1.27 +0.84"]}, "primitive_cell_Å": ["0.0000 0.0000 3.2007", "4.7596 0.0000 0.0000", "0.0000 4.7596 0.0000"], "supercell_matrix": [[-2, 2, -1], [2, -1, -2], [-2, -2, 1]], "nearest_image_Å": 12.4}, "run_times": ["r²SCAN relaxation in VASP, with core levels and a triplet's single point (120 atoms): 1,205 s on 16 vCPUs (AMD EPYC).", "r²SCAN relaxation of the perfect cell in VASP, with core levels (120 atoms): 275 s on 16 vCPUs (AMD EPYC).", "r²SCAN single point in VASP, and its Bader charges in critic2, 2 runs (120 atoms): 169 to 186 s each on 16 vCPUs (AMD EPYC).", "r²SCAN single points without a core hole and with each, in VASP, from a semilocal warm-up, 3 runs (120 atoms): 376 to 770 s each on 16 vCPUs (AMD EPYC).", "HSE06 single point without a core hole, in VASP, from a semilocal warm-up, 2 runs (120 atoms): 676 to 693 s each on 16 vCPUs (AMD EPYC, Intel Xeon).", "HSE06 single point with a core hole, in VASP, from a semilocal warm-up, 4 runs (120 atoms): 683 to 1,626 s each on 16 vCPUs (AMD EPYC).", "PBEsol single points without a core hole and with each, in VASP, from a semilocal warm-up, 3 runs (120 atoms): 220 to 366 s each on 16 vCPUs (AMD EPYC).", "PBEsol single point without a core hole, in VASP, from a semilocal warm-up (120 atoms): 95 s on 16 vCPUs (Intel Xeon)."]}